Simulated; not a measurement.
{"formula": "PdPb2", "space_group": "I4/mcm", "property": "optical response and colour of a metal", "method": {"name": "r²SCAN", "program": "dft", "known_error": "In our tests on 21 metals, its reflectance near 633 nm missed the measured one by 4 percentage points in the median, but by 19 to 28 in copper, TiN and AuAl₂, and in an earlier test by 38 in VN."}, "notes": ["The spectrum is that of independent particles, without local fields or spin–orbit coupling. The free electrons' damping isn't calculated, but taken as 0.1 eV. The transitions between bands are smeared by 0.1 eV, and their lifetimes, which would smooth peaks and dips, are left out.", "A reflectance is a flat surface's at normal incidence, and the colour is that of its mirror reflection in daylight. They and ε are means over polarisations. The film is free-standing and has that mean ε, and the sunlight is AM1.5G. The sphere is far smaller than the wavelength, and a value for a range is a mean over photon energy.", "The lowest plasmon is taken as the first energy at which ε₁ rises through zero with an ε₂ under 2, or under 5 if that zero is sharp. The strongest peak of energy loss can lie far higher. Over 8 eV ε₁ often grazes zero, so the plasmon can be many eV wide, and another zero could have counted. Its energy hasn't been tested against measurement."], "values": {"unscreened_plasma_energy_of_free_electrons_eV": 5.84, "least_unscreened_plasma_energy_over_polarisations_eV": 5.58, "polarisation_of_plasmon_and_onset": "none, as they are those of the mean ε", "lowest_plasmon_eV": 11.76, "interband_onset_eV": null, "reflectance_percent": {"450 nm": 61, "550 nm": 65, "633 nm": 69, "650 nm": 70}, "permittivity_at_633_nm": {"ε1": -14, "ε2": 22}, "interband_ε2": {"0.5 eV": 87, "0.75 eV": 56, "1 eV": 48, "1.25 eV": 47, "1.5 eV": 35, "2 eV": 21, "3 eV": 13, "5 eV": 5.7}, "plasmonic_quality_−ε1/ε2_at_633_nm": 0.65, "colour_CIELAB": {"L*": 85, "a*": 0, "b*": 4, "C*": 4}, "sunlight_absorbed_by_an_opaque_piece_percent": 29, "daylight_through_a_10_nm_film_percent": 20, "width_of_hyperbolic_range_eV": 0.0, "absorption_of_a_small_sphere_in_water_um2_per_um3": {"400 to 700 nm": 14, "700 to 1350 nm": 3.1}, "mean_interband_ε2_from_800_to_2500_nm": 51}, "structure": {"cell": {"a": 6.928, "c": 5.908}, "sites": [["Pd", "4a", 0, 0, 0.25], ["Pb", "8h", 0.1637, 0.6637, 0]], "relaxed_in": "r²SCAN", "starting_structure": "a measured one from the Crystallography Open Database"}, "ground_state": {"method": "r²SCAN", "program": "dft", "energy_above_hull_meV_per_atom": 0, "magnetic_order": "none"}, "notes_on_the_results": {"notes": ["The free electrons' plasma energy is 5.84 eV (6.0 across c and 5.6 along c). With the transitions between bands, the lowest plasmon lies at 11.76 eV, where the mean ε₁ rises through zero and ε₂, with the free electrons' part, is 0.97.", "The mean ε₂ of the transitions between bands is already over 1 at 0.3 eV, the lowest energy that is looked at, so no onset is given. A clear window, in which it stays under 1 just above the plasmon, is looked for only where the plasmon lies under 5 eV.", "At 633 nm, depending on the polarisation, it reflects 71% across c and 65% along c, a contrast of 6 points.", "The absorption of a small sphere of it in water has no strong, clear peak between 0.5 and 5 eV, but rises to 84 μm² per μm³ by 5 eV. The sphere's plasmon needs ε₁ near −3.5 and a small ε₂."]}, "run_times": {"this_property": ["r²SCAN single point with independent-particle optics (6 atoms, 8×8×8 k-mesh, 51 empty bands): 9.6 min on 4 vCPUs (AMD EPYC)."]}}